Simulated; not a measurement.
{"formula": "BaGe2O5", "space_group": "Cmce", "property": "orbital make-up of the electronic states", "method": {"name": "r²SCAN, with Löwdin's projections of the states", "program": "our DFT code", "known_error": "In our tests on 61 crystals, our DFT code and VASP agreed within 0.05 eV on a centre and 1 point on a share nine times in ten, but another choice of orbitals often changes a share by 10 to 60% of itself, and typically moves a centre by 0.1 eV, or by 0.3 for an early metal's d and 0.7 for a metal's p."}, "notes": ["Our DFT code projects the states on free atoms' orbitals, made orthogonal by Löwdin's method, and our own script averages over energy, so counts and shares are approximate.", "A shell's centre is the mean energy of the middle 80% of its filled states, over all its element's atoms, and its marks are the means around their 10% and 90% points. Its count includes its share of the bonds, so a formally empty shell has one too.", "What a shell has below the lowest energy that is counted, as in the 2s bands of N, O and F, is left out, so its count can be short.", "Energies are from the valence-band top, and states are counted down to −12 eV, or −17 for Ba 5p and Ge 4s. A shell may have gaps between its marks, so its centre is a mean and needn't be a level. Weight in a distant band can pull a mark far out, and the centre too.", "The shares of the highest filled and the lowest empty state are means over any states that are degenerate with them. Those within 0.3 eV can differ, since a flatter band nearby can outweigh that state.", "The rest of the states lies in shells that aren't named, such as most elements' outer s, or in no orbital, as between the atoms. At the lowest empty state it is so large that the named shells are a poor description. Most metals' empty p shells aren't projected on, so their neighbours' counts and shares take in part of that weight.", "The empty d shell of Ba is projected on for the shares, and not for the counts.", "The d shell of Ba is wide enough to take in part of the neighbours' states, so its weight in the filled states can be too high.", "These states are calculated without spin–orbit coupling, which would split Ba 5p.", "The remaining notes are on the crystal's structure and ground state.", "The measured crystal that matches it was made under high pressure, and may be only metastable at normal pressure.", "The gap in r²SCAN is typically 20 to 30% too narrow, by our tests."], "structure": {"cell": {"a": 5.546, "b": 9.874, "c": 14.358}, "sites": [["Ba", "8f", 0, 0.1627, 0.0807], ["Ge", "8f", 0, -0.0043, 0.3591], ["Ge", "8f", 0, 0.1723, 0.8176], ["O", "8e", 0.25, 0.2535, 0.25], ["O", "8f", 0, -0.0057, 0.2386], ["O", "8f", 0, 0.1674, 0.3989], ["O", "16g", 0.2437, 0.0905, 0.9063]], "relaxed_in": "r²SCAN", "starting_structure": "a measured one from the Crystallography Open Database"}, "values": {"filled_shells": {"Ba 5p": {"electrons_per_atom": 5.9, "centre_eV": -10.49, "lower_mark_eV": -10.8, "upper_mark_eV": -8.9}, "Ge 4s": {"electrons_per_atom": 0.6, "centre_eV": -7.66, "lower_mark_eV": -8.9, "upper_mark_eV": -5.2}, "Ge 4p": {"electrons_per_atom": 1.0, "centre_eV": -4.55, "lower_mark_eV": -7.1, "upper_mark_eV": -2.7}, "O 2p": {"electrons_per_atom": 5.1, "centre_eV": -2.58, "lower_mark_eV": -6.2, "upper_mark_eV": -0.7}}, "shares_within_0.3_eV_of_the_valence_band_top_percent": {"O 2p": 98, "the rest": 1}, "shares_within_0.3_eV_of_the_conduction_band_bottom_percent": {"Ge 4s": 40, "O 2p": 13, "Ge 4p": 9, "Ba 5d": 1, "the rest": 37}, "shares_of_the_highest_filled_state_percent": {"O 2p": 98, "Ba 5d": 1, "the rest": 1}, "shares_of_the_lowest_empty_state_percent": {"Ge 4s": 40, "O 2p": 10, "Ge 4p": 9, "Ba 5d": 1, "the rest": 40}}, "ground_state": {"method": "r²SCAN", "program": "our DFT code", "energy_above_hull_meV_per_atom": 29, "magnetic_order": "none"}, "notes_on_the_results": {"notes": ["The highest energy at which Ba 5p holds most of the states is −10.19 eV, and the next band begins 0.90 eV above that."]}, "run_times": {"this_property": ["Our DFT code, r²SCAN single point with density of states, 2 runs (32 atoms, 75 k-points, 576-point k-mesh for the density of states): 46 to 93 s each on 16 vCPUs.", "Of these, the runs added for the analysis of the shells used 12 vCPU-minutes.", "Of these, the runs added for the analysis of the band edges used 25 vCPU-minutes."]}}